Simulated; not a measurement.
{"formula": "W4O10(PO4)", "space_group": "P2_12_12_1", "property": "band gap", "method": {"name": "HSE06, without phonons or spin–orbit coupling", "program": "dft", "known_error": "In our tests HSE06 left no gap in two magnets that are measured to have one of about 1 eV or more."}, "notes": ["The calculation keeps the crystal's symmetry, so it could miss a gap that needs orbitals or charges to order, or atoms to pair.", "Spin–orbit coupling, which is left out, can open a gap in a partly filled 4d or 5d shell.", "The remaining notes are on the crystal's structure and ground state.", "r²SCAN+U can choose the wrong magnetic order, or give one to a crystal that really has none."], "caution": "Some of these results are doubtful; see the notes after them.", "values": {"band_gap_eV": 0.0}, "structure": {"cell": {"a": 5.315, "b": 6.577, "c": 29.828}, "sites": [["W", "4a", 0.2407, 0.07, 0.3723], ["W", "4a", 0.2431, 0.4123, 0.4745], ["W", "4a", 0.2448, 0.0924, 0.6783], ["W", "4a", 0.2465, 0.7572, 0.5752], ["P", "4a", 0.2339, 0.7152, 0.2866], ["O", "4a", 0.0191, 0.2627, 0.3385], ["O", "4a", 0.0225, 0.2751, 0.6553], ["O", "4a", 0.0218, 0.1117, 0.2084], ["O", "4a", 0.0273, 0.9392, 0.5486], ["O", "4a", 0.0285, 0.6055, 0.4445], ["O", "4a", 0.039, 0.1088, 0.8978], ["O", "4a", 0.0399, 0.7724, 0.0034], ["O", "4a", 0.0401, 0.4334, 0.1089], ["O", "4a", 0.0508, 0.4275, 0.7988], ["O", "4a", 0.2341, 0.2234, 0.7374], ["O", "4a", 0.2458, 0.9271, 0.6294], ["O", "4a", 0.2436, 0.5823, 0.5265], ["O", "4a", 0.2429, 0.2447, 0.4203], ["O", "4a", 0.256, 0.0923, 0.8154]], "relaxed_in": "r²SCAN+U (U = 3 eV on W)", "starting_structure": "a measured one from the Crystallography Open Database"}, "ground_state": {"method": "r²SCAN+U", "program": "dft", "energy_above_hull_meV_per_atom": 0, "band_gap_eV": 0.0, "band_gap_with_spin_orbit_eV": 0.0, "magnetic_order": "ferromagnetic", "kind_of_order_is_decided_in_this_method": false}, "notes_on_the_results": {"notes": ["It isn't counted as a half-metal in HSE06: the minority spin has a gap of 2.31 eV, but the Fermi level lies at or beyond its upper edge.", "The moments change markedly in HSE06: one on W is 0.07 μB, against 0.29 μB in r²SCAN+U.", "HSE06's run for the gap ends with other moments than the ground state's: the net moment per formula unit goes from 0.96 to 0.25 μB.", "The remaining notes are on the crystal's structure and ground state.", "The magnetic order is undecided, since the lowest states are too close to rank with confidence.", "The ground state's Fermi level lies about 1.0 eV above a gap of about 1.2 eV, with 4 electrons between them for every 76 atoms.", "The crystal comes out as a metal with its U, which suits insulators: a U favours moments, and an order of charges or orbitals that would open a gap can be missed."]}, "run_times": {"this_property": ["HSE06 single point with band energies (76 atoms, 8 k-points, bands at 3 k-points, spin-polarised): 31 min on 32 vCPUs (AMD EPYC).", "PBEsol+U single point (76 atoms, 9 k-points, spin-polarised): 31 s on 16 vCPUs (AMD EPYC).", "HSE06 single point (76 atoms, 8 k-points, spin-polarised): 94 s on 32 vCPUs (AMD EPYC).", "Together these used 17 vCPU-hours."]}}